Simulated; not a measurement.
{"step": "Hf(CH3)(NH2)Cp2* + H* → Hf(NH2)Cp2* + CH4*", "abbreviations": {"Cp": "cyclopentadienyl, C5H5"}, "face": "HfN(100)", "about": "Part of a network of reactions for the thermal atomic layer deposition of HfN on itself. The slab was cut from the crystal at rev-vdW-DF2's lattice (a = 4.529 Å), and is 6.9 Å thick, with its lowest 50% of atoms held and Hf and N outermost. In rev-vdW-DF2 it had the lowest surface energy of 6 endings with the film's own formula, of 6 low-index faces that aren't polar, each in its smallest cell. In rev-vdW-DF2's tests of this slab with Cl, CO and an adatom, a finer k-mesh than the energies' moved an energy of adsorption by up to 0.02 eV (1.1%), a wider cell (where the site was the same) by 0.01 eV (0.6%), and more held layers by 0.07 eV (3.0%), where the percentages are of those energies' mean size. Its low work function can bring the program's warning of density in the vacuum, but 7.5 Å more vacuum moved the energies of NH₃, NH₂ and Br by at most 0.001 eV (0.1% of their binding). Vibrations are taken on a rigid slab, so by the reduced mass the stretch of a bond to one of its N, other than H's, can be a quarter or more too low.", "method": "Plane-wave PAW DFT in our DFT code. rev-vdW-DF2 made the structures and vibrations, from starts that learned potentials proposed, and r²SCAN+rVV10, optB88-vdW and RPBE are single points on those structures. optB88-vdW is close kin to rev-vdW-DF2, so their agreement shows little, and RPBE has no dispersion, so it binds large fragments too weakly. A star marks what is adsorbed. Each fragment is alone in its cell on a clean face, where a film that grows is crowded and rough. Energies are electronic, with no zero-point energy unless they say so. The slab is Hf60N60, with its lowest 60 atoms held, in a cell of 1.54 nm² by 27.5 Å, with a dipole correction. Its k-mesh is 2×2 shifted for structures and 3×3 shifted for energies, which are extrapolated from a Gaussian smearing of 0.2 eV. Each energy had a search for lower electronic states. rev-vdW-DF2's also tested for a magnet, and the other methods have spin only where it found one. Wavenumbers are with the slab held still, so by the reduced mass the stretch of a bond to one of its atoms is too low, by up to about half where that atom is much the lighter. Reactants and products are each at their lowest found, and apart, from runs that aren't among those timed here. Atoms count as bonded within 1.22 times the sum of their covalent radii plus 0.1 Å, and hollows of different stacking aren't told apart.", "search": "The learned potential PET-MAD began 18 scans and 40 guesses with the bonds half made, and refined the lowest, which it also tried at 24 other places. Another learned potential climbed from 32 copies of the lowest tops. DFT tried 3 of the lowest paths, and a lower one may exist. Moves between sites and conformers are taken to be faster than the step. One calculator jumped between all these structures, which is the likely cause of any warning on its trajectory's energy.", "known_errors": ["Against 15 barriers of small molecules on Ru, Rh, Ir and NiAl, derived from measurements (three are those of functionals that match molecular beams, one of them RPBE), the mean absolute error was 0.41 eV (46% of the mean size) in rev-vdW-DF2, 0.50 (55%) in r²SCAN+rVV10, 0.35 (39%) in optB88-vdW and 0.16 (18%) in RPBE. On average rev-vdW-DF2 put the 7 from the gas 0.56 eV (77%) too low, the 5 splittings on the surface 0.29 eV (31%) too low and the 3 recombinations 0.28 eV (22%) too high. In rev-vdW-DF2, 29 differences between them of over 0.2 eV (0.87 on average) were 58% off, and 86% had the right sign. So rev-vdW-DF2 missed our pass mark (0.2 eV and 25%, with differences under 50% off and 85% right in sign). RPBE met it. Trends between faces are barely tested. No measured case had a halogen, a precursor or a large ligand, or was on Mo or a silicide.", "In all 26 whole reactions that were checked against tabulated enthalpies (of metal halides, carbonyls and RuO₄), all four methods put the way from the gaseous precursor to the film too far uphill, by a mean 1.6 to 1.9 eV a molecule (47% to 57% of the mean size). Their spread doesn't show this error, and how it's shared among the steps is unknown.", "A random 162 steps were searched again on PET-MAD alone, about three times as hard and from another seed. In rev-vdW-DF2 its top was over 0.1 eV lower (about 14% of a typical barrier) in 24, and that much higher in 11. Only 10 of the lower ones were converged saddles that lead to the products, and those were at most 0.5 eV lower.", "As a test of the program alone, VASP made r²SCAN+rVV10 single points on the same structures for 1099 steps of smaller fragments without spin. Its barriers differed from our DFT code's by a mean 0.004 eV (0.6% of their mean size), and by at most 0.03."], "outcome": "The top is a saddle that was converged on DFT's forces, with a negative curvature along its mode. DFT relaxations from its two sides gave the structures before and after it. Those could stop at 0.05 eV/Å, so either may be a shelf and no true minimum.", "top_above_the_reactants_eV": {"rev-vdW-DF2": 1.82, "r²SCAN+rVV10": 2.13, "optB88-vdW": 1.89, "RPBE": 1.28, "range": "0.85 eV, 48% of their mean size (0.31 eV without RPBE)"}, "reaction_energy_eV": {"r²SCAN+rVV10": 0.06, "optB88-vdW": 0.01, "RPBE": -0.07, "signs": "differ"}, "rates": {"about": "By transition-state theory, at kT/h over the highest in free energy of the top and the two sides, with no tunnelling, diffusion or count of equivalent paths. Where two fragments meet, a constant is per site, and is to be multiplied by both coverages. The adsorbate's atoms vibrate harmonically on a rigid slab, with imaginary modes and those under 50 cm⁻¹ raised to that, which understates the entropy of what is loosely bound.", "°C": [200, 300, 400], "forward": {"rev-vdW-DF2_zero_point_change_to_the_top_eV": 0.08, "rev-vdW-DF2_prefactor_over_the_top_at_300_°C_per_s": "3.3e+13", "log10_rate_constant_per_s": {"rev-vdW-DF2": [-6.7, -3.2, -0.7], "r²SCAN+rVV10": [-10.0, -5.9, -3.0], "optB88-vdW": [-7.4, -3.8, -1.2], "RPBE": [-0.9, 1.6, 3.4], "range": [9.1, 7.5, 6.4], "range_without_RPBE": [3.3, 2.7, 2.3]}}, "backward": {"rev-vdW-DF2_zero_point_change_to_the_top_eV": 0.05, "rev-vdW-DF2_prefactor_over_the_top_at_300_°C_per_s": "4.9e+11", "log10_rate_constant_per_s": {"rev-vdW-DF2": [-9.2, -5.6, -3.1], "r²SCAN+rVV10": [-10.8, -6.9, -4.2], "optB88-vdW": [-8.7, -5.2, -2.8], "RPBE": [-3.1, -0.6, 1.2], "range": [7.7, 6.3, 5.4], "range_without_RPBE": [2.1, 1.7, 1.4]}}}, "in_rev-vdW-DF2": {"apart": {"Hf(CH3)(NH2)Cp2*": "Hf to 4 Hf and 1 N; C to 1 Hf (×3); H to 1 Hf; N to 1 Hf", "H*": "H to 1 Hf", "Hf(NH2)Cp2*": "Hf to 4 Hf and 1 N; C to 1 Hf (×3); N to 1 Hf", "CH4*": "no bond to the slab"}, "along_the_path": {"before": {"eV_against_the_top_on_the_structures_mesh": -1.3, "parting_Hf1–C2_Å": 2.37, "forming_C2–H29_Å": 2.37, "bonded": "N to 1 Hf; H to 1 Hf"}, "top": {"eV_against_the_top_on_the_structures_mesh": 0.0, "parting_Hf1–C2_Å": 2.81, "forming_C2–H29_Å": 1.37, "bonded": "Hf to 1 Hf; N to 1 Hf"}, "after": {"eV_against_the_top_on_the_structures_mesh": -1.3, "parting_Hf1–C2_Å": 4.67, "forming_C2–H29_Å": 1.11, "bonded": "Hf to 2 Hf; N to 1 Hf"}}, "at_the_top": {"bonds_to_the_slab_Å": {"Hf1–Hf(s)": [3.51], "N26–Hf(s)": [2.3]}, "own_bonds_Å": {"Hf1–C2": 2.81, "Hf1–C6": 2.61, "Hf1–C8": 2.57, "C6–C8": 1.41, "Hf1–C10": 2.47, "C8–C10": 1.42, "Hf1–C12": 2.46, "C10–C12": 1.42, "Hf1–C14": 2.53, "C6–C14": 1.42, "C12–C14": 1.43, "Hf1–C16": 2.47, "Hf1–C18": 2.57, "C16–C18": 1.42, "Hf1–C20": 2.6, "C18–C20": 1.41, "Hf1–C22": 2.53, "C20–C22": 1.42, "Hf1–C24": 2.46, "C16–C24": 1.42, "C22–C24": 1.43, "Hf1–N26": 2.31, "Hf1–H29": 1.97, "C2–H29": 1.37}, "bader_charge_e": -0.6, "bader_charges_e": {"Hf1": 1.83, "C2": -0.21, "C6": -0.11, "C8": -0.14, "C10": -0.16, "C12": -0.17, "C14": -0.17, "C16": -0.16, "C18": -0.14, "C20": -0.11, "C22": -0.17, "C24": -0.17, "N26": -1.28}, "work_function_eV": {"clean": 2.87, "with_it": 2.53}, "d_band_centre_of_the_bonded_atoms_when_clean_eV": 1.44, "largest_move_of_a_slab_atom_Å": 0.16, "wavenumbers_cm-1": "985i 31 38 49 59 64 79 80 121 131 186 202 205 211 248 249 266 270 288 299 312 338 417 425 527 580 583 592 594 689 699 736 750 754 775 779 782 804 821 821 831 834 845 849 862 881 993 995 1007 1010 1046 1048 1049 1051 1054 1118 1119 1121 1241 1242 1348 1350 1369 1372 1415 1417 1417 1427 1429 1437 1505 1670 2899 2990 3004 3063 3065 3082 3083 3128 3129 3146 3151 3160 3163 3351 3416", "structure_Å": "Hf1 0.00 0.00 3.39; C2 2.70 0.66 2.98; H3 2.89 1.64 2.51; H4 2.96 0.73 4.04; H5 3.32 -0.13 2.52; C6 -1.32 2.25 3.33; H7 -2.03 2.45 2.53; C8 -1.62 1.62 4.56; H9 -2.59 1.26 4.87; C10 -0.41 1.52 5.30; H11 -0.31 1.14 6.31; C12 0.64 2.09 4.52; H13 1.66 2.24 4.84; C14 0.07 2.53 3.28; H15 0.62 3.06 2.50; C16 0.34 -1.52 5.31; H17 0.26 -1.13 6.32; C18 -0.69 -2.17 4.58; H19 -1.72 -2.29 4.90; C20 -0.14 -2.60 3.35; H21 -0.68 -3.11 2.55; C22 1.22 -2.21 3.29; H23 1.95 -2.44 2.51; C24 1.53 -1.56 4.53; H25 2.51 -1.22 4.84; N26 -1.98 -0.49 2.30; H27 -2.70 0.17 2.61; H28 -2.33 -1.40 2.63; H29 1.56 0.38 2.25; Hf(s) 0.86 0.21 0.00; Hf(s) -2.22 -0.55 0.02"}}, "notes": ["Whatever has over nine atoms other than H is in a wider cell than the rest. Each energy is taken against its own cell's clean slab."], "run_times": ["a search for a fragment's poses with the learned potential PET-MAD (148 atoms): 2,033 s on 16 vCPUs (Intel Xeon).", "a search for a step's saddles with the learned potential PET-MAD (149 atoms): 3,302 s on 16 vCPUs (AMD EPYC).", "rev-vdW-DF2 search for a saddle and its ends in our DFT code, with the learned potential PET-MAD choosing the steps, 2 runs (149 atoms): 1,759 to 3,766 s each on 16 vCPUs (AMD EPYC).", "rev-vdW-DF2 relaxation of a slab in our DFT code (120 atoms): 125 s on 16 vCPUs (AMD EPYC).", "a run of our DFT code that needed more memory, 2 runs (120 to 149 atoms): 272 to 345 s each on 16 vCPUs (AMD EPYC).", "rev-vdW-DF2 single point on a slab in our DFT code, with a search for lower electronic states, 2 runs (120 to 149 atoms): 1,102 to 2,146 s each on 32 vCPUs (Intel Xeon).", "r²SCAN+rVV10 single point on a slab in our DFT code, with a search for lower electronic states, 2 runs (120 to 149 atoms): 625 to 994 s each on 16 vCPUs (AMD EPYC, Intel Xeon).", "optB88-vdW single point on a slab in our DFT code, with a search for lower electronic states, 2 runs (120 to 149 atoms): 323 to 715 s each on 16 vCPUs (Intel Xeon).", "RPBE single point on a slab in our DFT code, with a search for lower electronic states, 2 runs (120 to 149 atoms): 215 to 226 s each on 16 vCPUs (AMD EPYC, Intel Xeon).", "rev-vdW-DF2 single point on a slab in our DFT code, with a search for lower electronic states (120 atoms): 122 s on 16 vCPUs (AMD EPYC).", "searches for saddles and their ends with a learned potential, and not DFT (149 atoms): 28 s on one shared H100.", "rev-vdW-DF2 force constants of an adsorbate by finite differences in our DFT code, 5 runs (149 atoms): 1,822 to 3,754 s each on 16 vCPUs (AMD EPYC, Intel Xeon)."]}